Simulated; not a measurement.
{"formula": "Sr2NbN3", "space_group": "C2/c", "property": "surface energy and band edges", "of": {"face": "(0 0 1)", "termination": "N, with Sr at 0.46 Å beneath it as cut"}, "method": {"name": "r²SCAN on a slab, with HSE06 for the band edges that are marked so", "program": "dft", "known_error": "In our tests on ten faces, ionisation energies were on average 0.4 eV off in HSE06 and 0.8 in r²SCAN, and up to 1.1 and 1.7 too low (MgO), and seven faces' affinities 0.3 and 0.4 eV off on average, and up to 0.9 and 1.2; the surface energy is untested."}, "notes": ["The band edges are the crystal's own, and leave out the face's states in the gap.", "The cut breaks 17.7 Sr–N (2.62 to 2.78 Å) bonds per nm², for the two new faces together.", "The slab is bare and stoichiometric. A learned potential (PET-OMat) chose its cut and starting positions, from which r²SCAN relaxed it, with its middle held. A reconstruction may have been missed.", "The remaining notes are on the crystal's structure and ground state.", "The gap in r²SCAN is typically 20 to 30% too narrow, by our tests."], "caution": "The crystal's structure or ground state is in some doubt; see the notes after the results.", "structure": {"cell": {"a": 6.022, "b": 11.237, "c": 12.567, "beta": 92.53}, "sites": [["Sr", "8f", 0.2301, 0.1157, 0.4227], ["Sr", "8f", 0.2414, 0.2017, 0.8578], ["Nb", "8f", 0.2333, 0.4987, 0.3368], ["N", "4e", 0, 0.5874, 0.25], ["N", "4e", 0, 0.998, 0.25], ["N", "8f", 0.1669, 0.338, 0.3749], ["N", "8f", 0.2097, 0.0929, 0.0406]], "relaxed_in": "r²SCAN", "starting_structure": "a calculated one from the Materials Project", "slab": {"atoms": 48, "thickness_A": 25.1, "surface_cell": {"a": 6.02, "b": 6.37, "gamma": 61.8}}}, "values": {"surface_energy_J_per_m2": 0.97, "ionisation_energy_eV": 4.4, "electron_affinity_eV": 1.7, "ionisation_energy_hse06_eV": 4.83, "electron_affinity_hse06_eV": 1.47, "gap_at_face_eV": 2.25, "filled_surface_states_above_valence_top_eV": 0.3, "empty_surface_states_below_conduction_bottom_eV": 0.15, "tensile_surface_stress_averaged_over_directions_N_per_m": 0.7, "outer_atoms_move_out_from_slab_middle_A": {"N": -0.14}}, "ground_state": {"method": "r²SCAN", "program": "dft", "energy_above_hull_meV_per_atom": 0, "magnetic_order": "none"}, "notes_on_the_results": {"notes": ["The remaining notes are on the crystal's structure and ground state.", "Learned potentials relaxed some other structures of this formula and put them higher, and DFT didn't calculate them, so one may still be lower."]}, "run_times": {"this_property": ["The learned potential PET-OMat, first guess at the structure, which DFT may not use (24 atoms): 11 s on 4 vCPUs (AMD EPYC).", "The learned potential PET-OMat, screening and relaxations of candidate slabs, 3 runs (at most 128 atoms): from 66 s (1 face) to 17 min (17 faces) on 16 vCPUs, summing to 20 min.", "r²SCAN relaxation in a fixed cell, 6 runs (cell with vacuum): from 12 s (24 atoms, 9 k-points, 5 steps) to 1.8 min (144 atoms, 4 k-points, 7 steps) on 16 vCPUs (AMD EPYC), summing to 4.5 min.", "r²SCAN single point, 8 runs: from 11 s (24 atoms, 16 k-points, cell with vacuum) to 97 s (144 atoms, 9 k-points, cell with vacuum) on 16 vCPUs (AMD EPYC), summing to 4.6 min.", "r²SCAN single point, 4 runs: from 15 s (24 atoms, 4 k-points, cell with vacuum) to 23 s (48 atoms, 2 k-points, cell with vacuum) on 4 vCPUs (AMD EPYC), summing to 77 s.", "r²SCAN single point with band energies, 3 runs (cell with vacuum): from 42 s (48 atoms, 16 k-points, bands at 20 k-points) to 3.5 min (144 atoms, 9 k-points, bands at 12 k-points) on 16 vCPUs (AMD EPYC), summing to 5.1 min.", "r²SCAN single point with band energies (24 atoms, 24 k-points, bands at 1 k-point): 16 s on 4 vCPUs (AMD EPYC).", "HSE06 single point with band energies (24 atoms, 24 k-points, bands at 6 k-points): 27 s on 16 vCPUs (AMD EPYC).", "HSE06 single point, 3 runs (cell with vacuum): from 17 s (24 atoms, 4 k-points) to 5.7 min (96 atoms, 4 k-points) on 16 vCPUs (AMD EPYC), summing to 6.5 min.", "Together these used 11 vCPU-hours.", "These runs were for 3 cuts of its faces together."]}}